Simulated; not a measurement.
{"formula": "Ag8TeSe2", "space_group": "Cm", "property": "band gap", "method": {"name": "HSE06, without phonons or spin–orbit coupling, but for the values that name the coupling", "program": "dft", "known_error": "In our tests HSE06 closed several narrow gaps, of up to 0.3 eV, and an optical one of 0.75 eV. A zero can also be false where the real crystal has a lower symmetry."}, "notes": ["The calculation keeps the crystal's symmetry, so it could miss a gap that needs orbitals or charges to order, or atoms to pair.", "The remaining notes are on the crystal's structure and ground state.", "r²SCAN puts Cu's and Ag's filled d levels too high, so such a compound's gap is typically 0.6 to 1.1 eV too narrow, and can close."], "caution": "The crystal's structure or ground state is in some doubt; see the notes after the results.", "structure": {"cell": {"a": 7.684, "b": 15.16, "c": 4.364, "beta": 114.86}, "sites": [["Ag", "2a", 0, 0, 0], ["Ag", "2a", 0.2781, 0, 0.7041], ["Ag", "4b", 0.007, 0.1428, 0.5043], ["Ag", "4b", 0.2122, 0.3623, 0.7892], ["Ag", "4b", 0.3126, 0.1142, 0.2271], ["Te", "2a", 0.7051, 0, 0.2565], ["Se", "4b", 0.3818, 0.2118, 0.7687]], "relaxed_in": "r²SCAN", "starting_structure": "a calculated one from the Alexandria database"}, "values": {"band_gap_eV": 0.0, "band_gap_with_spin_orbit_eV": 0.0}, "ground_state": {"method": "r²SCAN", "program": "dft", "energy_above_hull_meV_per_atom": 60, "band_gap_eV": 0.0, "band_gap_with_spin_orbit_eV": 0.0, "magnetic_order": "none"}, "notes_on_the_results": {"notes": ["The bands touch, cross or nearly do, so any gap is under 0.05 eV.", "The band edges aren't followed once the gap has closed, so how far the bands overlap or have crossed is unknown.", "When HSE06 is made self-consistent with spin–orbit coupling, any gap is still under 0.05 eV.", "The remaining notes are on the crystal's structure and ground state.", "The crystal's relaxation moved far from the starting structure."]}, "run_times": {"this_property": ["HSE06 single point with band energies (11 atoms, 63 k-points, bands at 7 k-points): 78 s on 16 vCPUs (Intel Xeon).", "HSE06 single point (11 atoms, 63 k-points): 41 s on 16 vCPUs (Intel Xeon).", "HSE06+SOC single point with band energies (11 atoms, 63 k-points, bands at 3 k-points): 10 min on 32 vCPUs (Intel Xeon).", "Together these used 5.9 vCPU-hours."]}}